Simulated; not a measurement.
{"formula": "PbMg2Cl6", "space_group": "P-31m", "property": "effective masses", "method": {"name": "r²SCAN+rVV10 without spin–orbit coupling or phonons, as the bare bands' conductivity masses, averaged over each edge's carriers at 300 K", "program": "The DFT code and BoltzTraP2 26.3.1", "known_error": "Without spin–orbit coupling, masses in compounds of Tl, Pb, Bi, Po or At can be far off, and in our tests on two lead chalcogenides were about four times the measured ones or more."}, "notes": ["A carrier's mass is the harmonic mean over directions.", "The distance to the next band is the least at one k-point, among the states within 0.1 eV of the edge.", "Spin–orbit coupling on its heavy atoms can change the masses markedly.", "Coordinates of k are in the reciprocal axes of the conventional cell.", "The remaining notes are on the crystal's structure and ground state.", "Without spin–orbit coupling, the gap in r²SCAN+rVV10 of a halide of Tl or Pb is typically about 10% too narrow.", "With spin–orbit coupling a gap in r²SCAN+rVV10 is usually too narrow, so it needn't be nearer the real one than the gap without."], "values": {"electron_mass_mₑ": 1.1, "electron_masses_by_direction_mₑ": {"in the ab plane": 1.6, "along c": 0.73}, "electron_density_of_states_mass_mₑ": 4.0, "effective_density_of_conduction_states_at_300_K_per_cm3": 2e+20, "conduction_bottom_at": "near k = (0.29, 0.24, 0.29)", "distance_to_the_next_conduction_band_eV": 0.0, "hole_mass_mₑ": 1.3, "hole_masses_by_direction_mₑ": {"in the ab plane": 2.0, "along c": 0.79}, "hole_density_of_states_mass_mₑ": 1.9, "effective_density_of_valence_states_at_300_K_per_cm3": 6.7e+19, "valence_top_at": "A", "distance_to_the_next_valence_band_eV": 0.53}, "structure": {"cell": {"a": 6.466, "c": 6.155}, "sites": [["Pb", "1a", 0, 0, 0], ["Mg", "2d", "1/3", "2/3", 0.5], ["Cl", "6k", 0.3659, 0, 0.2706]], "relaxed_in": "r²SCAN+rVV10", "starting_structure": "a calculated one from the Alexandria database"}, "ground_state": {"method": "r²SCAN+rVV10", "program": "dft", "energy_above_hull_meV_per_atom": 23, "magnetic_order": "none"}, "run_times": {"this_property": ["r²SCAN+rVV10 single point with band energies, 3 runs (9 atoms, 4×4×4 k-mesh): from 9 s (bands at 1 k-point) to 12 s (bands at 28 k-points) on 4 vCPUs (Intel Xeon), summing to 33 s.", "r²SCAN+rVV10 single point with band energies, 4 runs (9 atoms, 4×4×4 k-mesh): from 9 s (bands at 259 k-points) to 17 s (bands at 320 k-points) on 16 vCPUs (Intel Xeon), summing to 50 s.", "BoltzTraP2, band interpolation and Boltzmann transport (9 atoms, 4 bands, 563 irreducible k-points): 34 s on 4 vCPUs (AMD EPYC).", "Together these used 18 vCPU-minutes."]}}